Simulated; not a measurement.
{"material": "amorphous In₆₁Ga₂₉Sn₁₀ oxide", "family": "amorphous oxide semiconductors", "design": {"base": "In", "second": "Ga", "second_percent": 29, "third": "Sn", "third_percent": 10, "fourth": null, "fourth_percent": 0}, "nominal_atomic_percent": {"Ga": 11.37, "In": 23.92, "O": 60.78, "Sn": 3.92}, "method": "One cell of this glass, which learned potentials quenched from the melt and DFT then relaxed. One cell's values scatter about the glass's. Springs kept the hot anions from pairing. So fast a quench leaves more disorder than a real glass has, and the composition may really crystallise or unmix. VASP then calculated the cells in r²SCAN+rVV10 at one k-point, without spin. A cell counts as relaxed if no force is over 0.15 eV/Å. A learned potential proposes how the ions follow a strain or a field, and directions in which it slides are pinned. That can leave one cell's modulus a fifth too high. The moduli are Voigt's averages, an upper bound. Neighbours are counted within 1.32 times the cation's usual distance to its three nearest anions, and their means are over the cations. The mean bond length averages each kind of bond's median. The formation energy is from the elements' crystals and molecules, whose runs had their own cutoff and k-meshes, with no correction. The electrons' responses are plain r²SCAN's. ε∞ is from our DFT code, by perturbation theory on a 3×3×3 mesh, with the cells as VASP had relaxed them. The ions' part of κ is VASP's, with Born charges from a finite field at one k-point. The spectrum is VASP's, of independent electrons on a 3×3×3 mesh, with the empty bands raised by HSE06's shift. Tauc's line is fitted where α is 30,000 to 200,000 per cm, and no gap is given where it ends well below the cells' lowest transitions. The index is at 633 nm, from our DFT code's ε∞, with that spectrum's dispersion.", "check_against_measurements": {"summary": "Against measurements on dense films and bulk glasses of oxides and oxynitrides, this method's mean error, and its root-mean-square error in a change, were: density 1% low and 5% (45 cases); Young's modulus 18% low and 21% (29 cases); index 1% high and 3% (34 cases); dielectric constant κ 3% low and 37% (76 cases); Tauc gap 13% low and 23% (31 cases, and 1 with no value). Over amorphous materials of all sorts, they were 1% high and 2% for 50 bond lengths, and 1% high and 13% for 53 coordination numbers. No formation energy or thermal conductivity was compared. Those cases had ε∞ from VASP's finite field at one k-point, so the index and κ with our DFT code's ε∞ haven't been compared with measurements.", "properties": {"density": {"bar": "met", "least_change_taken_as_resolved": "12%"}, "Young's modulus": {"bar": "missed, with an error in a change of 21% (23% among films), against a bar of 11% and 64% for predicting no change", "least_change_taken_as_resolved": "26%"}, "refractive index": {"bar": "missed, with an error in a change of 4.1% among films, against a bar of 3.5% and 19% for predicting no change", "least_change_taken_as_resolved": "7%"}, "dielectric constant κ": {"bar": "missed, with an error in a change of 37% (45% among films), against a bar of 15% and 90% for predicting no change", "least_change_taken_as_resolved": "57%"}, "mean bond length": {"bar": "missed, with an error in a change of 2.7% among films, against a bar of 2% and 22% for predicting no change", "least_change_taken_as_resolved": "4%"}, "mean coordination number": {"bar": "missed, with an error in a change of 13% (15% among films), against a bar of 10% and 69% for predicting no change", "least_change_taken_as_resolved": "17%"}}}, "atoms_in_the_cell": {"Ga": 12, "In": 24, "O": 62, "Sn": 4}, "density_g_per_cm3": 6.344, "youngs_modulus_gpa": 98.703, "mean_coordination": 5.175, "mean_bond_length_angstrom": 2.068, "formation_energy_ev_per_atom": -1.843, "static_dielectric_constant": 13.621, "refractive_index": 2.101, "bulk_modulus_gpa": 100.484, "shear_modulus_gpa": 36.932, "electronic_dielectric_constant": 4.191, "hse06_gap_between_levels_at_gamma_ev": 2.571, "failures": [], "structure_from_the_learned_potential": {"cubic_cell_side_angstrom": 11.01, "positions_angstrom": {"Ga": [[6.13, 0.046, 6.823], [4.537, 6.071, 4.271], [2.374, 3.958, 4.975], [9.716, 2.14, 4.429], [3.08, 0.604, 6.016], [1.805, 8.168, 10.363], [0.786, 3.311, 2.201], [0.538, 2.217, 7.09], [4.281, 0.659, 0.359], [9.654, 6.385, 8.045], [10.601, 5.849, 0.144], [3.35, 1.56, 3.129]], "In": [[2.833, 3.067, 9.975], [2.053, 10.867, 9.089], [0.544, 10.735, 4.54], [10.08, 2.481, 9.869], [4.132, 8.804, 2.708], [7.303, 8.375, 8.488], [8.871, 4.36, 2.206], [3.582, 8.456, 6.784], [6.794, 1.314, 3.678], [2.753, 5.793, 1.334], [7.445, 5.951, 5.788], [0.178, 8.773, 7.1], [8.083, 3.126, 7.15], [5.246, 3.77, 1.5], [7.313, 6.825, 2.554], [1.069, 10.942, 1.07], [10.507, 5.518, 4.933], [4.784, 3.462, 6.868], [1.426, 5.236, 7.924], [8.332, 9.31, 4.973], [7.48, 4.912, 10.261], [1.7, 7.633, 4.156], [6.68, 1.299, 9.594], [9.513, 10.05, 9.937]], "O": [[2.18, 3.004, 3.361], [10.007, 10.068, 1.017], [9.711, 8.538, 8.548], [7.939, 7.87, 6.447], [6.212, 6.745, 4.346], [5.048, 2.296, 3.147], [4.79, 10.525, 1.902], [7.014, 4.976, 1.42], [0.211, 0.346, 9.954], [5.56, 10.649, 10.385], [7.25, 10.48, 8.145], [6.732, 10.729, 5.09], [2.761, 1.165, 1.404], [4.321, 10.457, 6.781], [6.057, 1.802, 7.476], [3.967, 4.828, 5.435], [9.195, 4.992, 6.674], [9.304, 6.553, 1.416], [2.435, 9.785, 10.981], [2.884, 6.669, 10.369], [8.056, 2.407, 5.148], [2.965, 6.607, 7.516], [1.533, 5.533, 4.324], [10.685, 7.454, 3.909], [2.751, 0.182, 4.233], [8.042, 6.394, 8.925], [2.533, 7.648, 2.205], [10.944, 5.826, 9.303], [4.391, 5.42, 2.58], [5.243, 7.803, 8.135], [0.065, 6.691, 6.787], [3.82, 7.817, 4.63], [10.426, 3.642, 3.484], [5.807, 8.006, 1.665], [0.235, 1.667, 5.304], [3.269, 3.877, 0.728], [7.795, 3.101, 9.258], [1.786, 8.856, 8.558], [5.503, 2.146, 0.195], [8.087, 2.439, 2.345], [8.554, 5.546, 3.97], [10.962, 1.893, 1.234], [0.988, 3.148, 9.018], [5.469, 5.326, 10.279], [10.089, 9.951, 5.8], [1.092, 3.893, 6.38], [3.562, 4.291, 8.433], [0.806, 9.626, 2.78], [1.753, 9.1, 5.731], [7.371, 10.975, 2.073], [3.454, 2.361, 5.764], [8.643, 0.941, 10.598], [7.795, 8.924, 10.571], [8.396, 8.615, 3.006], [0.324, 7.663, 0.364], [1.664, 0.678, 7.22], [9.714, 0.529, 3.499], [9.846, 2.117, 7.792], [3.486, 1.174, 9.677], [6.485, 4.564, 6.957], [0.811, 4.919, 1.273], [9.46, 4.237, 0.076]], "Sn": [[10.249, 8.297, 2.121], [6.486, 9.694, 0.858], [4.329, 6.199, 8.978], [9.103, 0.86, 1.605]]}}, "structure_relaxed_by_dft": {"cubic_cell_side_angstrom": 10.981, "positions_angstrom": {"Ga": [[6.118, 0.039, 6.808], [4.522, 6.08, 4.272], [2.378, 3.94, 4.95], [9.694, 2.142, 4.417], [3.066, 0.581, 5.979], [1.822, 8.148, 10.338], [0.8, 3.308, 2.178], [0.543, 2.214, 7.08], [4.259, 0.633, 0.34], [9.629, 6.388, 8.019], [10.571, 5.842, 0.133], [3.358, 1.542, 3.09]], "In": [[2.841, 3.043, 9.966], [2.064, 10.835, 9.05], [0.538, 10.704, 4.533], [10.062, 2.467, 9.849], [4.089, 8.846, 2.74], [7.275, 8.346, 8.479], [8.857, 4.356, 2.195], [3.558, 8.433, 6.786], [6.774, 1.319, 3.668], [2.756, 5.789, 1.347], [7.43, 5.934, 5.78], [0.174, 8.761, 7.077], [8.054, 3.114, 7.14], [5.235, 3.766, 1.492], [7.26, 6.803, 2.552], [1.064, 10.895, 1.063], [10.492, 5.483, 4.924], [4.769, 3.446, 6.85], [1.428, 5.221, 7.901], [8.296, 9.275, 4.954], [7.462, 4.895, 10.238], [1.681, 7.619, 4.14], [6.655, 1.292, 9.575], [9.483, 10.012, 9.906]], "O": [[2.177, 2.973, 3.347], [9.976, 10.035, 1.013], [9.696, 8.484, 8.534], [7.918, 7.853, 6.446], [6.197, 6.772, 4.362], [5.042, 2.314, 3.143], [4.776, 10.552, 1.933], [6.993, 4.966, 1.419], [0.218, 0.322, 9.917], [5.544, 10.586, 10.357], [7.252, 10.451, 8.132], [6.706, 10.697, 5.068], [2.731, 1.181, 1.36], [4.31, 10.42, 6.774], [6.047, 1.798, 7.451], [3.968, 4.815, 5.428], [9.178, 4.972, 6.664], [9.263, 6.543, 1.393], [2.471, 9.768, 10.954], [2.887, 6.64, 10.341], [8.029, 2.393, 5.143], [2.966, 6.577, 7.488], [1.543, 5.52, 4.271], [10.63, 7.431, 3.907], [2.769, 0.147, 4.185], [8.01, 6.375, 8.907], [2.533, 7.651, 2.194], [10.919, 5.798, 9.272], [4.398, 5.415, 2.582], [5.223, 7.794, 8.142], [0.082, 6.682, 6.752], [3.802, 7.823, 4.636], [10.411, 3.644, 3.477], [5.746, 8.001, 1.686], [0.252, 1.666, 5.282], [3.248, 3.864, 0.749], [7.769, 3.09, 9.24], [1.792, 8.822, 8.528], [5.476, 2.138, 0.186], [8.07, 2.442, 2.341], [8.52, 5.522, 3.96], [10.928, 1.892, 1.214], [0.996, 3.115, 8.985], [5.453, 5.314, 10.275], [10.042, 9.93, 5.787], [1.076, 3.899, 6.344], [3.554, 4.265, 8.42], [0.803, 9.59, 2.778], [1.743, 9.098, 5.712], [7.352, 10.954, 2.069], [3.437, 2.345, 5.746], [8.618, 0.932, 10.565], [7.776, 8.883, 10.556], [8.35, 8.594, 2.984], [0.325, 7.658, 0.358], [1.648, 0.656, 7.186], [9.692, 0.523, 3.485], [9.814, 2.098, 7.774], [3.509, 1.164, 9.607], [6.46, 4.566, 6.962], [0.808, 4.929, 1.272], [9.441, 4.217, 0.072]], "Sn": [[10.207, 8.271, 2.114], [6.471, 9.66, 0.874], [4.326, 6.169, 8.952], [9.079, 0.861, 1.595]]}}, "run_times": ["melt and quench on the learned potential PET-MAD-S 1.6 (102 atoms): 11,871 s on 4 vCPUs (AMD EPYC).", "r²SCAN response to a field in our DFT code, 4 runs (97 to 102 atoms): 27 to 35 s each on one H100."]}